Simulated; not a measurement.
{"formula": "K2SrBr2Cl2", "space_group": "C2/m", "property": "refractive index and optical absorption", "method": {"name": "r²SCAN+rVV10 by independent particles, moved to HSE06's gap, without excitons, local fields, phonons or spin–orbit coupling", "program": "dft", "known_error": "In our tests on 54 crystals with direct gaps over 1.2 eV, it missed the refractive index measured below the gap by 3% on average, while Abbe numbers were about a quarter too high, and absorption near the edge was often only half the measured."}, "notes": ["The onsets rest on HSE06's gap, which is too narrow in such halides, and leave out excitons, which lower a real edge and so take back part of that error. In our tests on five, that gap lay from 1.5 eV under the measured edge of absorption to 0.3 above it.", "The remaining notes are on the crystal's structure and ground state.", "The gap of a halide in r²SCAN+rVV10 is typically 25 to 35% too narrow, by our tests."], "caution": "Some of these results are doubtful; see the notes after them.", "values": {"refractive_index_at_long_wavelengths": 1.67, "electronic_permittivity": 2.78, "refractive_index_at_589_nm": 1.69, "refractive_index_at_589_nm_by_polarisation": {"at 3° from a": 1.68, "along b": 1.68, "nearly perpendicular to the ab plane": 1.71}, "birefringence_at_long_wavelengths": 0.024, "birefringence_at_589_nm": 0.025, "abbe_number": 41, "onset_of_direct_absorption_at_1_per_μm_eV": 5.81, "onset_above_band_gap_eV": 0.12, "onset_of_direct_absorption_at_10_per_μm_eV": 6.77, "direct_absorption_at_589_nm_per_μm": 0, "efficiency_of_an_ideal_solar_cell_0.5_μm_thick_by_direct_absorption_percent": 0.0}, "structure": {"cell": {"a": 12.841, "b": 4.281, "c": 9.011, "beta": 117.59}, "sites": [["K", "4i", 0.3463, 0, 0.3167], ["Sr", "2a", 0, 0, 0], ["Br", "4i", 0.0756, 0, 0.367], ["Cl", "4i", 0.334, 0, 0.9364]], "relaxed_in": "r²SCAN+rVV10", "starting_structure": "a calculated one from the Alexandria database"}, "ground_state": {"method": "r²SCAN+rVV10", "program": "dft", "energy_above_hull_meV_per_atom": 50, "magnetic_order": "none"}, "notes_on_the_results": {"notes": ["Every transition is moved up by 0.59 eV, which makes the least direct gap 5.73 eV, as in HSE06. The band gap in HSE06 is 5.69 eV, and without phonons nothing is absorbed between the two.", "The transition across r²SCAN+rVV10's least direct gap, at Γ, is allowed: its Kane energy 2|p|²/m is 2.10 eV, as a mean over polarisations. Another strong transition lies only 0.09 eV higher, and isn't counted.", "Some polarisation reaches 1 per μm at 5.75 eV, and at 6.22 eV all of them do, a spread of 0.48 eV. The first polarisation lies at 26° from a and the last at 52° from c, 89° apart.", "Up to 13 eV, the mean ε₂, smoothed by 0.1 eV, has a peak of 4.6 at 8.7 eV.", "Spin–orbit coupling, which is left out, narrows the band gap by 0.07 eV, and may move the onsets by as much."]}, "run_times": {"this_property": ["HSE06 single point (7 atoms, 24 k-points): 12 s on 16 vCPUs (Intel Xeon).", "r²SCAN+rVV10 single point with independent-particle optics (7 atoms, 81 k-points, 72 bands, k·p interpolation between the k-points): 74 s on 4 vCPUs (Intel Xeon).", "r²SCAN+rVV10 single point with independent-particle optics (7 atoms, 81 k-points, 1 k-point for the optics, 27 empty bands): 40 s on 4 vCPUs (Intel Xeon).", "Together these used 11 vCPU-minutes."]}}